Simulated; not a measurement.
{"formula": "HgSe", "space_group": "Fm-3m", "property": "vacancy", "of": {"defect": "Hg vacancy", "charge": 0}, "method": {"name": "r²SCAN supercell, relaxed in a fixed cell", "program": "dft", "known_error": "In 25 pure metals the vacancy's energy was 0.3 eV from the measured one on average and up to 1.1 eV off; no alloy or metallic compound was checked, and of magnetic compounds only two oxides, whose O vacancies were 0.3 and 0.9 eV too high."}, "notes": ["It is in a supercell of 54 atoms that repeats every 12.2 Å.", "Its cell was run without spin, so no moment was looked for.", "In the compound the chemical potential of Hg is at most its element's, and wherever it is lower, the vacancy costs less by as much.", "The values leave out spin–orbit coupling.", "The remaining notes are on the crystal's structure and ground state.", "A real form can lie above another if it is made at high pressure or temperature. DFT can also misrank two forms, as r²SCAN puts rutile above anatase, and hcp Co above bcc."], "caution": "Some of these results are doubtful; see the notes after them.", "values": {"formation_energy_with_its_atom_put_in_its_element_eV": 1.25, "the_same_with_no_atom_moved_eV": 1.51, "element_as": "solid Hg (space group R-3m)", "change_of_net_moment_muB": null}, "structure": {"cell": {"a": 5.738}, "sites": [["Hg", "4a", 0, 0, 0], ["Se", "4b", 0.5, 0.5, 0.5]], "relaxed_in": "r²SCAN", "starting_structure": "a calculated one from the Materials Project"}, "ground_state": {"method": "r²SCAN", "program": "dft", "energy_above_hull_meV_per_atom": 144, "magnetic_order": "none"}, "notes_on_the_results": {"notes": ["Another defect let the crystal relax to a form that is 8 meV per atom lower, so the crystal may be unstable, though in a metal so small a gain may come from the sampling of k-points.", "The energy with no atom moved is rough, since it adds the gain by relaxing as found on the relaxation's coarser k-points.", "Relaxing moves the nearest atoms: 6 Se by 0.11 Å outwards.", "The final run's finer k-points lowered the vacancy's energy by 0.09 eV, which is included. A learned potential (PET-OMat) finds the crystal itself ready to distort, which may be its own error, so DFT started from the undistorted crystal. Other minima weren't looked for, and one may be lower.", "The remaining notes are on the crystal's structure and ground state.", "The crystal lies 144 meV per atom above another structure of this formula, one from the Materials Project in space group P3_221.", "Another structure of this formula, a measured one (COD 9000047) in space group F-43m, lies 139 meV per atom below the crystal."]}, "run_times": {"this_property": ["The learned potential PET-OMat, relaxations of a supercell with a vacancy (53 atoms, 1 defect position): 32 s on 16 vCPUs (AMD EPYC).", "r²SCAN relaxation in a fixed cell, 2 runs (16 k-points): 14 s (54 atoms, 3 steps) and 23 s (53 atoms, 5 steps) on 16 vCPUs.", "r²SCAN single point, 3 runs: from 3 s (2 atoms, 432 k-points) to 74 s (53 atoms, 16 k-points) on 4 vCPUs (Intel Xeon), summing to 83 s.", "r²SCAN single point (53 atoms, 5×5×5 k-mesh): 31 s on 16 vCPUs (AMD EPYC).", "Together these used 32 vCPU-minutes.", "Its runs, timed or not, include those on the perfect crystal, but not any shared ones behind its element's energy."]}}